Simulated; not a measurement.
{"formula": "NiCu", "space_group": "P-3m1", "property": "magnetic ground state among collinear orders", "method": {"name": "r²SCAN", "program": "dft", "known_error": "On metals of V to Ni other than oxides and halides in our tests, it told rightly whether a magnet has a net moment or is an antiferromagnet in 82 of 96, made strong magnets' net moments 14% too large on average, and gave moments to 13 of 22 that have no magnetic order. Its competing phases and elements may have used one too. Put on one zero, their energies agreed within 0.13 meV per atom in nine of ten, but about one magnetic run in fifty ended in another state."}, "notes": ["The moments are spins alone, and a site's is that within a sphere whose radius is about 0.4 of its atom's shortest bond.", "r²SCAN can give a metal moments that are too large, or that the real one lacks, and can choose the wrong order."], "caution": "Some of these results are doubtful; see the notes after them.", "values": {"magnetic_order": "antiferromagnetic", "kind_of_order_is_decided_in_this_method": false, "net_moment_μB_per_formula_unit": 0.0, "site_moments_μB": {"Ni": [0.71, -0.71]}, "list_of_orders": [{"order": "parallel spins", "energy_meV_per_magnetic_atom": 0}, {"order": "the ground state's order (spins opposed in none of the Ni–Ni pairs at 2.43 Å and all at 6.39 Å)", "energy_meV_per_magnetic_atom": 1.1}, {"order": "spins opposed in 1/6 of the Ni–Ni pairs at 2.43 Å and 1/6 at 6.39 Å (0.5 μB on Ni)", "energy_meV_per_magnetic_atom": 35}, {"order": "spins opposed in 1/6 of the Ni–Ni pairs at 2.43 Å and 5/6 at 6.39 Å (0.5 μB on Ni)", "energy_meV_per_magnetic_atom": 37}, {"order": "spins opposed in all of the Ni–Ni pairs at 2.43 Å and all at 6.39 Å (0.5 μB on Ni)", "energy_meV_per_magnetic_atom": 39}]}, "structure": {"cell": {"a": 2.486, "c": 8.201}, "sites": [["Ni", "2d", "1/3", "2/3", 0.1196], ["Cu", "2d", "1/3", "2/3", 0.6277]], "relaxed_in": "r²SCAN", "starting_structure": "a calculated one from the Alexandria database"}, "ground_state": {"method": "r²SCAN", "program": "dft", "energy_above_hull_meV_per_atom": 44}, "notes_on_the_results": {"notes": ["By their coarse meshes of k-points, the list's energies can be several meV off.", "Another structure of this formula, one from the Materials Project in space group R-3m, lies 5 meV per atom below the crystal.", "The magnetic order is undecided, since the lowest states are too close to rank with confidence. One of them has a net moment of 0.6 μB per formula unit, and the values are for another. Spins are parallel out to 6.07 Å, and opposed in all of the Ni–Ni pairs at 6.40 Å and in none at 6.56 Å. The spins form (001) layers 2.0 to 6.2 Å apart, two up and two down.", "This is the lowest state found from 13 collinear starts. The list's distances and energies, per Ni, are from rougher runs with fewer k-points, on the structure relaxed from parallel spins. With the two compared states relaxed and with the full k-points, this state lies 2.1 meV per Ni below parallel spins. The list leaves out further states, from +40 up."]}}